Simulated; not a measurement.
{"material": "amorphous Ca₅₉Zr₂₀Ti₁₆P₅", "nominal_atomic_percent": {"Ca": 59.0, "P": 5.0, "Ti": 16.0, "Zr": 20.0}, "how_its_cells_were_made": "The learned potential PET-MAD-S 1.6 cooled 6 melts of about 100 atoms (starting temperature 1900 to 2400 K) at 21 to 26 K/ps, with its pressure corrected to DFT's, to 45% of their starting temperature, and then to 300 K in a few ps. VASP, in r²SCAN at one k-point, without spin, then relaxed each glass's atoms and volume at 0 K. So fast a quench leaves more disorder than a real glass has, and the composition may really crystallise or unmix.", "caution": "Some of these results are doubtful; see the notes after them.", "cell": "Number 1 of 6. One cell's values scatter about the glass's.", "atoms_in_the_cell": {"Ca": 58, "P": 4, "Ti": 16, "Zr": 20}, "structure": {"method": "A learned potential's quench, relaxed in r²SCAN by VASP.", "cubic_cell_side_angstrom": 14.818, "positions_angstrom": {"Ca": [[12.11, 13.42, 10.12], [3.75, 2.29, 11.0], [12.47, 1.2, 3.83], [6.35, 10.2, 13.23], [12.67, 10.56, 0.79], [14.08, 10.61, 9.25], [9.59, 13.62, 0.94], [4.08, 2.83, 14.21], [0.45, 8.23, 14.27], [10.67, 2.5, 0.5], [7.45, 12.33, 4.71], [6.94, 1.69, 9.45], [14.54, 11.73, 12.7], [5.06, 13.71, 11.95], [2.89, 10.87, 11.13], [2.38, 5.14, 1.62], [12.31, 5.99, 6.12], [10.62, 4.82, 3.17], [1.57, 0.04, 5.59], [8.2, 10.36, 1.65], [3.81, 12.12, 3.93], [1.07, 7.92, 10.55], [11.18, 12.27, 3.79], [1.78, 5.01, 12.43], [0.17, 4.75, 8.88], [2.24, 11.51, 7.23], [2.81, 1.41, 2.54], [14.0, 2.3, 11.5], [0.21, 10.59, 4.0], [1.24, 14.32, 9.65], [3.46, 6.04, 7.58], [1.7, 0.01, 13.59], [11.56, 9.74, 6.62], [0.67, 3.86, 4.92], [5.8, 14.47, 0.81], [5.19, 13.3, 8.06], [10.46, 1.66, 9.69], [12.57, 14.59, 13.86], [8.27, 12.59, 10.17], [8.55, 1.37, 3.19], [3.93, 7.48, 13.94], [10.43, 11.51, 12.74], [9.75, 3.09, 6.48], [12.11, 6.2, 0.04], [3.42, 2.51, 7.55], [0.01, 13.66, 2.01], [9.78, 8.41, 13.74], [14.4, 2.93, 0.61], [10.89, 8.41, 3.26], [9.72, 14.01, 6.95], [14.44, 7.04, 3.05], [8.74, 0.47, 12.68], [10.49, 3.77, 12.18], [13.37, 1.8, 7.56], [3.05, 11.28, 0.29], [13.46, 13.1, 6.54], [0.59, 8.07, 6.63], [5.6, 1.06, 5.14]], "P": [[5.11, 9.07, 1.05], [6.09, 1.39, 12.71], [4.83, 5.17, 12.27], [9.41, 6.83, 1.29]], "Ti": [[8.66, 6.18, 5.82], [5.6, 3.34, 2.22], [7.72, 4.97, 1.82], [5.74, 10.22, 6.8], [2.89, 6.57, 4.44], [6.95, 3.73, 12.18], [7.86, 7.22, 3.37], [8.64, 5.28, 14.09], [3.84, 9.06, 8.4], [7.07, 7.5, 0.51], [8.37, 9.05, 10.57], [6.06, 5.14, 14.53], [10.85, 9.59, 9.98], [10.4, 6.88, 11.08], [5.92, 6.85, 5.41], [8.45, 4.84, 9.86]], "Zr": [[5.87, 10.25, 9.79], [6.86, 4.58, 7.27], [4.49, 7.63, 10.77], [7.16, 6.64, 11.93], [4.11, 4.29, 4.53], [8.41, 10.19, 8.01], [2.88, 8.67, 2.52], [8.07, 9.01, 5.5], [9.54, 7.36, 8.43], [5.17, 6.4, 2.45], [3.67, 8.94, 5.49], [5.59, 4.87, 9.76], [12.7, 8.73, 11.93], [6.51, 7.6, 8.38], [11.33, 4.92, 9.12], [13.1, 5.81, 11.59], [7.36, 2.68, 0.08], [7.04, 4.18, 4.51], [5.84, 9.24, 3.54], [12.62, 7.49, 9.26]]}}, "density": {"method": "The volume that VASP's r²SCAN gave after the learned potential's quench.", "known_error": "Against 31 measured amorphous metals it was 3% high on average, and its root-mean-square error in a change was 9%.", "g_per_cm3": 2.57}, "resistivity": {"method": "Calculated by the Kubo–Greenwood formula, in r²SCAN without spin, by our plane-wave PAW DFT code, at 500 eV on a shifted 3×3×3 mesh. The formula's delta function is broadened to a half-width of 0.1 eV at 1/e of its height. The conductivity is averaged over the axes. The structure is VASP's relaxed one, with no thermal motion, so the temperature enters only by the Fermi function. Spin–orbit coupling, localisation beyond the cell, and a real sample's impurities, voids and surfaces are left out.", "known_error": "It narrowly missed our bar on 93 measured amorphous metals with under 40% of Mn, Fe and Co. It was about 10% low on average, and the root-mean-square error of the logarithm was 26% (32% among films), against 53% for one constant. By a split made afterwards, the 71 that are based on transition metals give 21% against 28%, with 83% of clearly different pairs in the right order, where our bar is 85%. All ten that measure over 300 µΩ cm came out at 0.4 to 0.7 of that. Only one of the 93 held nitrogen, and none was a boride or phosphide of an early transition metal.", "cautions": ["Some of these results are doubtful; see the notes after them."], "at_300_k_microohm_cm": 156.0, "at_other_broadenings_microohm_cm": {"0.05 eV": 169.0, "0.2 eV": 162.0, "0.4 eV": 185.0}, "notes_on_the_results": {"cautions": ["In this cell, the program found no broadening at which the conductivity is level at 300 K.", "Among the checked alloys that were calculated at 100 to 200 µΩ cm, one constant did as well as this method (22%), so a small difference from another such alloy may not be real."]}}, "density_of_states": {"method": "Our sums over the same levels, in r²SCAN without spin, by our plane-wave PAW DFT code, each broadened by exp(−x²/s²) with s = 0.15 eV, and counting both spins.", "known_error": "It wasn't checked against measurements. A measured Sommerfeld coefficient is larger than the bare one, by the electrons' coupling to vibrations and spins.", "at_the_fermi_level_per_ev_and_atom": 1.1}, "notes_on_the_results": {"caution": ["Some or all of this alloy's cells have partly unmixed, into domains about as wide as a cell. So the values can depend on the cell's size, and needn't be a uniform glass's."]}, "run_times": ["r²SCAN ground state and Kubo–Greenwood sums in our DFT code (98 atoms): 610 s on 16 vCPUs (AMD EPYC)."]}